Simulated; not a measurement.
{"formula": "CuSbSe2", "space_group": "R3m", "property": "Bader charges", "method": {"name": "r²SCAN+rVV10, with Bader's analysis of the density", "program": "our DFT code", "known_error": "In our tests on over 100 crystals, our DFT code's and VASP's mean charges of an element differed by 0.01 e in the median, and by about 0.3 e at most, in perchlorates, where our DFT code's match a calculation with all the electrons."}, "notes": ["A Bader charge is not an oxidation state: in a salt it's usually smaller, and in an alloy it also counts how the atoms share the space.", "Our own script averages the atoms' charges, and gives any maximum of the density on a bond between two like atoms of a non-metal or metalloid to those atoms.", "Electrons between the atoms, as in an electride, count as an atom's unless the density has a maximum there.", "The values leave out spin–orbit coupling.", "The remaining notes are on the crystal's structure and ground state.", "r²SCAN+rVV10 puts Cu's and Ag's filled d levels too high, so such a compound's gap is typically 0.6 to 1.1 eV too narrow, and can close."], "caution": "The crystal's structure or ground state is in some doubt; see the notes after the results.", "values": {"mean_charges_e": {"Cu": 0.3, "Sb": 0.82, "Se": -0.56}, "mean_basin_volumes_Å3": {"Cu": 14.2, "Sb": 22.7, "Se": 28.2}}, "structure": {"cell": {"a": 3.944, "c": 20.765}, "sites": [["Cu", "3a", 0, 0, 0], ["Sb", "3a", 0, 0, 0.2402], ["Se", "3a", 0, 0, 0.4955], ["Se", "3a", 0, 0, 0.6907]], "relaxed_in": "r²SCAN+rVV10", "starting_structure": "a calculated one from the Alexandria database"}, "ground_state": {"method": "r²SCAN+rVV10", "program": "our DFT code", "energy_above_hull_meV_per_atom": 131, "magnetic_order": "none"}, "notes_on_the_results": {"notes": ["The remaining notes are on the crystal's structure and ground state.", "The crystal lies 131 meV per atom above another structure of this formula, one from the Materials Project in space group Pnma."]}, "run_times": {"this_property": ["Our DFT code, r²SCAN+rVV10 single point with Bader charges (4 atoms, 2,704 k-points): 74 s on 4 vCPUs (Intel Xeon)."]}}